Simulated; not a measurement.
{"material": "amorphous SiO₂/largely crystalline HfO₂ with an oxide layer of 75% Al and 25% Zr", "family": "dipole layers between amorphous silica and largely crystalline hafnia", "design": {"dopant": "Al", "codopant": "Zr", "share": 25}, "added_cations_1e14_per_cm2": {"Al": 5.44, "Zr": 1.81}, "method": "Learned potentials made this structure. NEP89 quenched the two films, and PET-MAD relaxed them, and then, with every mass set to 25 u, melted the middle of the stack at 5000 K, held it at 3200 K for 4.5 ps, cooled it to 1400 K in 9 ps and then to 100 K, and relaxed it. r²SCAN at 500 eV (PAW, Γ point, dipole correction) then relaxed it for up to 12 steps, towards 0.12 eV/Å. Atoms tagged 0 stayed where the potentials put them, and those tagged 2 moved as one body. The undoped stacks' and crystalline oxides' values were calculated beforehand in the DFT code, with the same PAW files. A threshold shift is the vacuum step of a blank, which is the same stack with a layer of HfO₂, less this stack's.", "check_against_measurements": "This method missed its check: for six elements, differences between mean shifts were 0.32 V off, where 0.25 was allowed and predicting no change gives 0.44. That supports a large change's direction, and not its size. The other quantities are unchecked. Measured with Al alone, in other stacks: +40 mV for each 10¹⁴/cm² (Suarez-Segovia et al., IEEE Electron Device Letters), and +0.12 V for 0.56 nm of its oxide (Zheng et al., IEEE Transactions on Electron Devices, 2022). No measured shift was compared for Zr.", "limits": "There is no silicon channel, gate metal or fixed charge, and the layer was put at the interface by hand. The potentials have no explicit long-range electrostatics. PET-MAD's energies favour large dipoles more than r²SCAN's do, so it probably exaggerates differences between layers. The slab's free faces can set its gap. The melt's height is fixed by an assumed volume for each oxide, which the added thickness mostly repeats.", "note": "This is one small glass. Its step scatters from glass to glass by 0.6 to 1.2 V, depending on the layer, so only the mean of many is a prediction. A state's shares are as the DFT code divides it among the atoms, and another division would give other shares.", "zero_of_the_shifts": "The blank only adds HfO₂ to HfO₂, which should shift nothing, yet its vacuum step lies 0.26 ± 0.05 V from that of the stack with no layer, for an unknown cause. So the zero of these shifts is unsure by about that much, and those from the blank were mostly more negative than the measured ones.", "threshold_shift_of_all_cells_V": {"mean": 0.137, "standard_error": 0.077, "cells": 126, "mean_from_the_stack_with_no_layer": 0.397}, "r2SCAN": {"vacuum_step_hafnia_less_silica_eV": -1.144, "slab_gap_eV": 4.188, "highest_filled_state_shares": {"Si": 0.0, "O": 0.95, "Hf": 0.04, "Zr": 0.01, "Al": 0.0}, "lowest_empty_state_shares": {"Si": 0.0, "O": 0.41, "Hf": 0.57, "Zr": 0.02, "Al": 0.0}, "threshold_shift_V": -0.274, "largest_force_left_eV_per_angstrom": 0.105, "dopants": {"Al": {"effective_coordination_number": 4.21, "oxygen_bond_angstrom": 1.813, "share_of_its_oxygens_on_Si": 0.61, "share_of_its_oxygens_on_Hf": 0.61}, "Zr": {"effective_coordination_number": 4.39, "oxygen_bond_angstrom": 2.037, "share_of_its_oxygens_on_Si": 0.3, "share_of_its_oxygens_on_Hf": 0.6}}, "Si_O_Si_bridges": 40, "oxygens_on_one_Si": 17, "O_O_bonds": 0}, "structure_from_the_learned_potentials": {"cell_angstrom": [10.5, 10.5, 29.0], "elements": "Si O O Si Si Si Si O O Si Si O Si O O O O O O Si O O Si O O O O Si O Si O Si O O O O O O Si O O O Si O Si O Si Si O Si O Si Si O O Si O O O O O O O Si O Si O O O O O O O O O Hf Hf Hf O O O Hf O Hf O Hf O Hf Hf Hf O O O Hf O O Hf Hf O O Hf Hf O O O Hf O O Hf O O Hf O O O O O Hf Hf O O Hf O O Hf O O Hf Hf O O O O O O O O O O O Hf O O O Zr O Al Al Al O O O Al Zr Al O O O O O Al O O O O", "tags": "000110000011010101110110011001011111011101001111100011011110010010101010121212222212222122112112112121211122111211212122112212222111211211211122111111111111111111111", "positions_angstrom": [[0.76, 0.581, 6.05], [4.452, 4.374, 8.216], [8.65, 3.185, 6.939], [3.361, 3.58, 14.734], [9.744, 4.175, 10.716], [4.683, 7.5, 6.749], [5.706, 1.906, 6.142], [0.191, 9.733, 6.756], [2.17, 0.05, 5.397], [8.631, 1.666, 6.35], [5.877, 7.033, 10.547], [4.384, 7.829, 10.585], [9.533, 9.768, 7.899], [3.925, 2.664, 13.553], [4.379, 6.017, 6.136], [0.866, 4.109, 10.945], [1.183, 1.844, 6.975], [0.406, 9.746, 11.761], [9.168, 5.413, 11.58], [7.239, 2.711, 11.456], [5.341, 3.475, 5.878], [5.568, 10.15, 9.689], [4.916, 4.152, 9.807], [3.704, 10.429, 7.652], [3.813, 7.754, 8.105], [4.331, 0.078, 12.237], [10.324, 7.484, 10.5], [9.352, 4.511, 7.542], [2.787, 3.875, 6.239], [9.902, 6.842, 11.95], [4.206, 8.718, 5.759], [7.61, 3.257, 14.557], [10.265, 9.888, 9.318], [7.447, 4.781, 15.106], [7.21, 3.222, 12.996], [6.626, 1.197, 11.524], [7.197, 1.58, 5.599], [6.296, 7.336, 12.056], [2.17, 4.398, 10.009], [5.385, 5.573, 10.293], [8.646, 0.603, 7.592], [3.56, 3.911, 10.683], [1.56, 3.396, 7.186], [2.054, 3.38, 8.732], [3.121, 7.494, 9.555], [1.99, 4.43, 14.391], [2.653, 8.802, 15.098], [0.623, 10.185, 13.298], [4.094, 8.215, 14.521], [7.62, 7.162, 7.898], [9.89, 1.242, 5.356], [4.726, 0.668, 8.682], [5.218, 0.652, 10.97], [1.491, 1.044, 13.227], [8.622, 8.436, 7.895], [0.516, 8.937, 10.38], [7.054, 7.2, 9.437], [4.194, 1.516, 9.99], [9.701, 10.272, 14.18], [9.582, 4.357, 9.139], [0.354, 4.46, 6.907], [2.047, 8.657, 9.886], [4.675, 0.869, 5.422], [4.265, 4.461, 6.591], [8.807, 2.87, 11.052], [3.661, 10.243, 6.027], [2.415, 6.008, 9.656], [8.454, 5.859, 7.314], [2.732, 2.568, 15.836], [5.608, 1.663, 7.759], [6.242, 3.315, 10.298], [6.298, 7.531, 7.011], [10.084, 3.663, 17.659], [6.649, 1.617, 23.641], [7.836, 5.265, 19.324], [5.211, 1.616, 22.116], [6.192, 1.297, 17.096], [10.466, 5.111, 22.111], [6.323, 10.364, 21.829], [9.094, 5.11, 23.58], [3.797, 6.871, 21.636], [10.461, 1.615, 22.112], [5.493, 3.396, 17.783], [5.208, 8.617, 22.121], [3.795, 10.369, 21.633], [7.796, 10.364, 23.213], [9.055, 3.355, 21.628], [3.224, 6.753, 19.624], [7.799, 6.863, 23.214], [7.799, 3.36, 23.211], [2.659, 2.473, 18.751], [7.344, 0.246, 15.911], [3.837, 8.621, 23.593], [8.711, 3.093, 19.378], [2.66, 4.86, 19.79], [9.049, 6.865, 21.629], [0.873, 9.095, 18.303], [4.265, 10.337, 19.304], [1.397, 8.616, 23.64], [0.732, 1.367, 16.368], [2.546, 6.865, 23.218], [4.234, 3.399, 19.415], [6.332, 3.364, 21.82], [6.352, 10.335, 18.583], [10.253, 5.328, 15.246], [1.159, 3.723, 19.019], [1.082, 3.363, 21.82], [6.654, 5.111, 23.641], [9.176, 0.874, 16.235], [8.082, 2.025, 17.616], [2.29, 10.054, 19.169], [2.548, 3.363, 23.215], [10.089, 8.688, 19.97], [2.058, 9.387, 16.565], [1.075, 6.865, 21.827], [4.754, 8.355, 19.822], [1.073, 10.366, 21.827], [9.332, 6.747, 19.496], [2.544, 10.366, 23.217], [9.089, 8.615, 23.584], [7.584, 7.979, 19.386], [6.276, 6.543, 18.882], [3.839, 1.616, 23.59], [3.804, 3.362, 21.632], [8.617, 6.272, 16.086], [6.324, 6.866, 21.83], [1.402, 5.113, 23.641], [10.46, 8.616, 22.113], [5.215, 5.113, 22.117], [10.372, 5.056, 20.016], [5.128, 5.296, 20.002], [1.557, 7.332, 18.843], [9.045, 10.366, 21.627], [4.168, 0.632, 17.384], [7.826, 1.506, 20.077], [6.649, 8.614, 23.644], [10.451, 2.199, 19.826], [2.194, 6.998, 15.482], [1.396, 1.619, 23.642], [4.941, 1.616, 20.03], [0.642, 3.484, 15.955], [6.811, 9.55, 13.566], [3.843, 5.114, 23.586], [9.089, 1.61, 23.586], [5.244, 8.732, 13.009], [9.543, 10.166, 17.906], [8.423, 8.963, 13.906], [5.97, 4.397, 16.309], [3.227, 1.05, 13.42], [9.665, 7.021, 17.596], [9.074, 2.638, 15.014], [4.129, 6.485, 17.831], [2.605, 0.822, 16.387], [8.204, 10.136, 19.506], [3.085, 5.845, 16.55], [6.66, 5.958, 17.028], [0.74, 6.525, 12.795], [8.365, 7.935, 15.3], [8.971, 7.887, 12.684], [4.29, 4.737, 15.542], [1.142, 6.028, 14.363], [1.858, 4.682, 17.142], [3.302, 0.049, 14.878], [6.325, 2.724, 15.47], [1.489, 8.967, 13.966]]}, "structure_after_r2SCAN": {"cell_angstrom": [10.5, 10.5, 29.0], "elements": "Si O O Si Si Si Si O O Si Si O Si O O O O O O Si O O Si O O O O Si O Si O Si O O O O O O Si O O O Si O Si O Si Si O Si O Si Si O O Si O O O O O O O Si O Si O O O O O O O O O Hf Hf Hf O O O Hf O Hf O Hf O Hf Hf Hf O O O Hf O O Hf Hf O O Hf Hf O O O Hf O O Hf O O Hf O O O O O Hf Hf O O Hf O O Hf O O Hf Hf O O O O O O O O O O O Hf O O O Zr O Al Al Al O O O Al Zr Al O O O O O Al O O O O", "tags": "000110000011010101110110011001011111011101001111100011011110010010101010121212222212222122112112112121211122111211212122112212222111211211211122111111111111111111111", "positions_angstrom": [[0.76, 0.581, 6.05], [4.452, 4.374, 8.216], [8.65, 3.185, 6.939], [3.58, 3.449, 14.651], [9.784, 4.112, 10.7], [4.683, 7.5, 6.749], [5.706, 1.906, 6.142], [0.191, 9.733, 6.756], [2.17, 0.05, 5.397], [8.631, 1.666, 6.35], [5.896, 7.008, 10.544], [4.408, 7.782, 10.568], [9.533, 9.768, 7.899], [4.122, 2.534, 13.457], [4.379, 6.017, 6.136], [0.902, 4.048, 10.934], [1.183, 1.844, 6.975], [0.467, 9.66, 11.769], [9.226, 5.329, 11.604], [7.307, 2.634, 11.402], [5.341, 3.475, 5.878], [5.607, 10.116, 9.617], [4.952, 4.127, 9.801], [3.704, 10.429, 7.652], [3.813, 7.754, 8.105], [4.458, -0.044, 12.212], [10.345, 7.423, 10.499], [9.352, 4.511, 7.542], [2.787, 3.875, 6.239], [9.999, 6.742, 11.955], [4.206, 8.718, 5.759], [7.796, 3.085, 14.496], [10.26, 9.85, 9.328], [7.648, 4.604, 15.067], [7.335, 3.111, 12.95], [6.694, 1.125, 11.461], [7.197, 1.58, 5.599], [6.369, 7.332, 12.032], [2.204, 4.376, 10.014], [5.43, 5.533, 10.319], [8.646, 0.603, 7.592], [3.596, 3.879, 10.674], [1.56, 3.396, 7.186], [2.054, 3.38, 8.732], [3.14, 7.469, 9.555], [2.21, 4.305, 14.314], [2.846, 8.641, 15.063], [0.797, 10.046, 13.295], [4.316, 8.044, 14.604], [7.62, 7.162, 7.898], [9.89, 1.242, 5.356], [4.726, 0.668, 8.682], [5.286, 0.568, 10.934], [1.65, 0.914, 13.221], [8.622, 8.436, 7.895], [0.527, 8.881, 10.368], [7.061, 7.175, 9.428], [4.22, 1.464, 10.025], [9.91, 10.108, 14.225], [9.582, 4.357, 9.139], [0.354, 4.46, 6.907], [2.056, 8.623, 9.866], [4.675, 0.869, 5.422], [4.265, 4.461, 6.591], [8.869, 2.781, 10.976], [3.661, 10.243, 6.027], [2.437, 5.984, 9.667], [8.454, 5.859, 7.314], [2.964, 2.412, 15.736], [5.608, 1.663, 7.759], [6.28, 3.273, 10.283], [6.298, 7.531, 7.011], [10.331, 3.47, 17.591], [6.934, 1.413, 23.575], [8.097, 5.081, 19.28], [5.496, 1.412, 22.049], [6.44, 1.116, 17.054], [10.752, 4.907, 22.045], [6.608, 10.161, 21.762], [9.379, 4.906, 23.513], [4.083, 6.667, 21.57], [10.746, 1.411, 22.046], [5.718, 3.221, 17.719], [5.494, 8.413, 22.055], [4.081, 10.165, 21.566], [8.082, 10.16, 23.147], [9.341, 3.152, 21.562], [3.462, 6.57, 19.559], [8.084, 6.66, 23.147], [8.085, 3.157, 23.145], [2.916, 2.282, 18.672], [7.605, 0.07, 15.887], [4.123, 8.417, 23.527], [8.98, 2.901, 19.331], [2.922, 4.67, 19.727], [9.334, 6.662, 21.562], [1.124, 8.895, 18.262], [4.556, 10.134, 19.238], [1.682, 8.412, 23.574], [0.978, 1.213, 16.305], [2.832, 6.662, 23.151], [4.482, 3.204, 19.359], [6.617, 3.16, 21.754], [6.611, 10.14, 18.528], [10.449, 5.161, 15.181], [1.423, 3.54, 18.941], [1.368, 3.159, 21.754], [6.94, 4.908, 23.575], [9.422, 0.733, 16.221], [8.306, 1.882, 17.559], [2.586, 9.78, 19.122], [2.833, 3.159, 23.148], [10.356, 8.489, 19.912], [2.255, 9.24, 16.51], [1.361, 6.661, 21.761], [5.044, 8.13, 19.749], [1.359, 10.163, 21.76], [9.599, 6.54, 19.43], [2.829, 10.163, 23.151], [9.375, 8.412, 23.517], [7.857, 7.788, 19.347], [6.523, 6.368, 18.855], [4.124, 1.412, 23.523], [4.09, 3.158, 21.566], [8.802, 6.113, 16.036], [6.609, 6.662, 21.763], [1.688, 4.909, 23.574], [10.746, 8.412, 22.047], [5.501, 4.909, 22.05], [10.632, 4.846, 19.952], [5.387, 5.099, 19.936], [1.776, 7.104, 18.764], [9.331, 10.162, 21.56], [4.403, 0.444, 17.326], [8.105, 1.301, 20.012], [6.935, 8.411, 23.577], [10.726, 2.013, 19.756], [2.363, 6.843, 15.424], [1.682, 1.415, 23.576], [5.207, 1.424, 19.958], [0.866, 3.341, 15.879], [6.987, 9.502, 13.578], [4.128, 4.91, 23.519], [9.375, 1.406, 23.52], [5.395, 8.692, 13.084], [9.799, 9.991, 17.866], [8.57, 8.864, 13.961], [6.179, 4.222, 16.256], [3.383, 0.934, 13.396], [9.895, 6.815, 17.526], [9.262, 2.466, 14.932], [4.343, 6.308, 17.765], [2.835, 0.675, 16.343], [8.469, 9.917, 19.459], [3.298, 5.694, 16.481], [6.888, 5.768, 17.001], [0.874, 6.398, 12.737], [8.504, 7.801, 15.325], [9.101, 7.764, 12.753], [4.508, 4.588, 15.476], [1.32, 5.879, 14.29], [2.09, 4.516, 17.07], [3.513, -0.108, 14.818], [6.523, 2.536, 15.412], [1.712, 8.822, 13.894]]}, "run_times": ["melt and quench of 2 cells with the learned potential PET-MAD, 64 runs (165 atoms): 2,112 to 6,407 s each on 4 vCPUs (AMD EPYC, Intel Xeon).", "r²SCAN relaxation, 128 runs (165 atoms): 99 to 1,020 s each on 16 vCPUs (AMD EPYC, Intel Xeon).", "HSE06 single point, 3 runs (165 atoms): 383 to 416 s each on 16 vCPUs (AMD EPYC)."]}